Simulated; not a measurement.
{"subject": "InGaZnO₄ with Mg on 25% of the Zn sites (3.1×10²¹ cm⁻³)", "series": ["Dopants on 25% of the Zn sites of InGaZnO₄ (3.1×10²¹ cm⁻³)", "Mg on Zn in InGaZnO₄"], "host": {"name": "InGaZnO₄", "space_group": "R3m", "conventional_vectors_ang": {"a": [-1.655, 2.867, 0.0], "b": [3.311, 0.0, 0.0], "c": [0.0, 0.0, -25.765]}, "about": "Its lattice was relaxed beforehand in our DFT code, with r²SCAN. It's a crystal with its Ga and Zn in separate layers. Real IGZO has those mixed, and in transistors is mostly amorphous.", "conduction_edge_at": "Γ", "valence_edge_at": "0.33 of the way from Γ to Z"}, "cell": {"about": "One neutral dopant in a periodic cell with the undoped lattice, so the dopants form an ordered array, all of them substitutional, with no pairs, clusters or compensating defects. It doesn't show whether so much can be dissolved, or how much of it would be active in a real sample. In particular, one neutral dopant can't form a negative DX centre by taking another's electron.", "formula": "Zn3In4Ga4O16Mg", "nearest_dopants_apart_ang": 6.6, "vectors_ang": [[-3.311, 5.734, 0.0], [6.621, 0.0, 0.0], [0.0, -3.823, -8.588]]}, "structure": {"method": "r²SCAN in VASP 6.6.1 (our patched build), on a k-mesh of 4×4×4, shifted off Γ, with our own optimiser. PBEsol first relaxed 6 starts with no symmetry in a cell of 63 atoms: the dopant on its site, with its neighbours moved out or in, with a bond broken in either of two ways, and shaken. r²SCAN then relaxed the lowest few there, each with the symmetry that it nearly had, and the best once more with no symmetry and a bond stretched. The lowest, and up to three others that might be lower at this concentration, were then relaxed in this cell. A form with less symmetry is taken only if it's lower by about 0.03 eV. In r²SCAN, a dopant whose valence differs from the replaced atom's began with a moment, and unless one is given lost it, or was lower without it. A hybrid's own relaxation, which wasn't run, might trap a carrier that this leaves free.", "site": "Zn site, beside 4 O", "point_group": "3m", "keeps_the_site's_symmetry": true, "dopant's_move_ang": 0.06, "bonds_ang": ["O 1.981", "O 1.981", "O 1.981", "O 2.001"], "the_replaced_atom's_bonds_ang": ["O 1.969", "O 1.993", "O 1.993", "O 1.993"], "atoms_near_the_dopant_ang": ["Mg 0.000 0.000 0.000", "O 1.661 -0.959 0.497", "O -1.661 -0.959 0.497", "O 0.000 1.917 0.497", "O 0.000 0.000 -2.001", "O 0.000 0.000 2.380", "Ga 1.661 -0.959 2.470", "Ga -1.661 -0.959 2.470", "Ga 0.000 1.918 2.470"]}, "lattice_strain": {"method": "r²SCAN in VASP 6.6.1 (our patched build): the doped cell's stress, less the undoped cell's and corrected for the plane waves' cutoff and the forces left on its atoms, over the host's stiffness. This is the strain that would free the cell, to first order, averaged over the dopant's orientations. It includes the free carriers' own effect. The bands below are at the undoped lattice, and the gap's further change is the undoped host's under this strain, in r²SCAN.", "known_error": "Against measured lattices, for 17 dopants in Si, Ge, diamond, GaAs, GaSb and two oxides, the median error in the strain over the dopants' density was 0.25 Å³, or 9%, with every sign right, which passed our check. In those oxides, Nb's in SrTiO₃ was 1% too large, and Sn's in In₂O₃ 37% too small. It has no layered host.", "mean_linear_strain_percent": -0.042, "by_axis_percent": {"across c": 0.169, "along c": -0.465}, "linear_strain_over_the_dopants'_density_ang3": -0.14, "gap's_further_change_eV": 0.016}, "bands": {"method": "Each method is a self-consistent run in VASP 6.6.1 (our patched build) on the structure above, with a Gaussian smearing of 0.08 eV and no spin–orbit coupling. Our own script unfolds its orbitals by projecting them on the host's Bloch states. A doped cell's band edge is where most of the weight of the host's edge state has gone, so the dopant's own states may lie in the gap beyond it. Where the dopant splits degenerate states, an edge or valley is the mean of those that fold onto one k-point of the cell. Changes are from the same cell with no dopant, and an edge's own shift is against the mean potential at the cores of the host's atoms beyond the dopant's neighbours. A share on an atom is that of the weight within all the atoms' spheres. Carriers count as free where over half of their orbital (or 35%, if that gives a whole number of them) lies on the host's few states nearest the edge, or nearly all on its nearest dozen, and the edge itself holds some. Two filled orbitals that share one such state evenly count as one. The plane waves reach 430 eV, with the PAW files Ga_d_GW, In_d_GW, Mg_GW, O_GW and Zn_GW. The array folds host states near the conduction edge onto each other, and the dopant's self-consistent potential mixes them. The scattering potential is the root-mean-square matrix element between those that first become nearly level, about 2.69 eV from the edge and 1.12 Å⁻¹ apart, times the cell's volume. Where a second band is nearly level at the same wavevector, the mean includes the element with it too, which may be zero by symmetry. In the Born approximation the rate of scattering between them goes as its square. It isn't a mobility, and says nothing of scattering between other states. It's left out where the dopant mixes them strongly with further levels.", "known_error": "For 11 isovalent dopants in tetrahedral hosts and In₂O₃, HSE06's change of gap, with the lattice free, always had the measured sign, and a median error of 0.02 eV, or 18% (15 to 34% in the meta-GGAs). It missed our check on the differences between one host's dopants. In our tests on F in ZnO and Al in Si, a cutoff of 620 eV with finer grids moved the meta-GGAs' change of gap, Fermi level and mass by at most 1%. For Al in 54 atoms of Si, a finer k-mesh moved HSE06's by 3%, 1% and under 1%. The array's shape matters. For 147 dopants in two shapes of cell, scaled to one concentration, r²SCAN's change of gap differed by a median of 0.012 eV (28% of it), and for one in ten by over 0.04 eV, or more than its own size. ", "HSE06, a screened hybrid": {"k_mesh": "3×3×3, through Γ", "spin": "It was run without spin.", "outcome": "It gives no free carriers.", "undoped_gap_eV": 2.996, "gap_change_eV": 0.23, "conduction_edge": {"shift_eV": 0.075, "weight_kept_percent": 99, "on_the_dopant_percent": 0.9}, "valence_edge": {"shift_eV": -0.154, "weight_kept_percent": 79, "on_the_dopant_percent": 0.4, "split_between": [{"shift_eV": -0.438, "weight_percent": 8}, {"shift_eV": -0.154, "weight_percent": 78}]}, "gap_between_the_cell's_filled_and_empty_bands_at_the_k_points_run_eV": 3.224, "conduction_band_at_the_level_that_one_electron_for_each_dopant_would_reach": {"slope_over_the_undoped_band's": 1.0, "at_each_pair_of_k_points": [1.0, 1.0], "with_only_the_seven_nearest_put_down_to_the_array": 1.0, "with_the_array's_own_slowing": 0.99, "weight_kept_percent": 99, "on_the_dopant_percent": 0.5, "mostly_in_its_shell": "s", "on_the_replaced_atom_when_undoped_percent": 2.0}, "scattering_potential_for_electrons_eV_ang3": 8.0}, "r²SCAN, a meta-GGA": {"k_mesh": "6×6×6, shifted off Γ", "spin": "It was run without spin.", "outcome": "It gives no free carriers.", "undoped_gap_eV": 1.748, "gap_change_eV": 0.261, "conduction_edge": {"shift_eV": 0.085, "weight_kept_percent": 99, "on_the_dopant_percent": 0.9}, "valence_edge": {"shift_eV": -0.176, "weight_kept_percent": 83, "on_the_dopant_percent": 0.4}, "gap_between_the_cell's_filled_and_empty_bands_at_the_k_points_run_eV": 2.009, "conduction_band_at_the_level_that_one_electron_for_each_dopant_would_reach": {"slope_over_the_undoped_band's": 1.0, "at_each_pair_of_k_points": [1.0, 1.0], "with_only_the_seven_nearest_put_down_to_the_array": 1.0, "with_the_array's_own_slowing": 0.99, "weight_kept_percent": 99, "on_the_dopant_percent": 0.5, "on_the_replaced_atom_when_undoped_percent": 1.9}, "scattering_potential_for_electrons_eV_ang3": 10.0}, "TASK, a meta-GGA made for band gaps": {"k_mesh": "6×6×6, shifted off Γ", "spin": "It was run without spin.", "outcome": "It gives no free carriers.", "undoped_gap_eV": 2.669, "gap_change_eV": 0.288, "conduction_edge": {"shift_eV": 0.101, "weight_kept_percent": 99, "on_the_dopant_percent": 0.6}, "valence_edge": {"shift_eV": -0.188, "weight_kept_percent": 84, "on_the_dopant_percent": 0.4}, "gap_between_the_cell's_filled_and_empty_bands_at_the_k_points_run_eV": 2.956, "conduction_band_at_the_level_that_one_electron_for_each_dopant_would_reach": {"slope_over_the_undoped_band's": 1.0, "at_each_pair_of_k_points": [1.0, 1.0], "with_only_the_seven_nearest_put_down_to_the_array": 0.99, "with_the_array's_own_slowing": 0.99, "weight_kept_percent": 98, "on_the_dopant_percent": 0.3, "on_the_replaced_atom_when_undoped_percent": 1.9}, "scattering_potential_for_electrons_eV_ang3": 13.0}, "LAK, a meta-GGA made for gaps and bonding": {"k_mesh": "6×6×6, shifted off Γ", "spin": "It was run without spin.", "outcome": "It gives no free carriers.", "undoped_gap_eV": 1.981, "gap_change_eV": 0.257, "conduction_edge": {"shift_eV": 0.079, "weight_kept_percent": 99, "on_the_dopant_percent": 0.9}, "valence_edge": {"shift_eV": -0.178, "weight_kept_percent": 84, "on_the_dopant_percent": 0.4}, "gap_between_the_cell's_filled_and_empty_bands_at_the_k_points_run_eV": 2.238, "conduction_band_at_the_level_that_one_electron_for_each_dopant_would_reach": {"slope_over_the_undoped_band's": 1.0, "at_each_pair_of_k_points": [1.0, 1.0], "with_only_the_seven_nearest_put_down_to_the_array": 1.0, "with_the_array's_own_slowing": 1.0, "weight_kept_percent": 99, "on_the_dopant_percent": 0.5, "mostly_in_its_shell": "s", "on_the_replaced_atom_when_undoped_percent": 2.0}, "scattering_potential_for_electrons_eV_ang3": 9.0}, "agreement": "The methods agree on the number of free carriers. At the undoped lattice the gap widens in HSE06, r²SCAN, TASK and LAK."}, "run_times": ["PBEsol relaxation of a doped cell in VASP, 6 runs (63 atoms): 242 to 362 s each on 8 vCPUs (AMD EPYC, Intel Xeon).", "r²SCAN relaxation of a doped cell in VASP, 2 runs (63 atoms): 2,428 to 2,832 s each on 32 vCPUs (AMD EPYC, Intel Xeon).", "r²SCAN relaxation of a doped cell in VASP (28 atoms): 1,039 s on 8 vCPUs (AMD EPYC).", "r²SCAN stress of the doped cell in VASP (28 atoms): 807 s on 16 vCPUs (AMD EPYC).", "r²SCAN stress of the undoped cell in VASP (28 atoms): 1,023 s on 16 vCPUs (AMD EPYC).", "r²SCAN bands of the doped cell in VASP (28 atoms): 438 s on 16 vCPUs (AMD EPYC).", "r²SCAN bands of the undoped cell in VASP (28 atoms): 681 s on 16 vCPUs (AMD EPYC).", "TASK bands of the doped cell in VASP (28 atoms): 616 s on 16 vCPUs (Intel Xeon).", "TASK bands of the undoped cell in VASP (28 atoms): 800 s on 16 vCPUs (Intel Xeon).", "LAK bands of the doped cell in VASP (28 atoms): 468 s on 16 vCPUs (AMD EPYC).", "LAK bands of the undoped cell in VASP (28 atoms): 643 s on 16 vCPUs (AMD EPYC).", "HSE06 bands of the doped cell in VASP (28 atoms): 2,692 s on 32 vCPUs (AMD EPYC).", "HSE06 bands of the undoped cell in VASP (28 atoms): 2,366 s on 32 vCPUs (AMD EPYC)."]}